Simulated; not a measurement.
{"formula": "Cs3Y(PO4)2", "space_group": "P2_1", "property": "point defect", "of": {"defect": "V on Y's site", "site": ["Y", "2a", 0.1587, 0.1453, 0.6628]}, "method": {"name": "DD-RSH-CAM supercell at one k-point, with the atoms held where r²SCAN left them after a search in PBEsol, and corrected for its size", "program": "Our DFT code for the hybrid's energies, with VASP 6.6.1 for the search and the defect's orbitals, our DFT code for the band gap and the permittivities, and pydefect 0.10.1 for the correction", "known_error": "Only four levels of V to Ni in semiconductors were checked, which were 0.5 eV from measured ones on average and up to 1.2. Those checks against measurement, and any on this hybrid's levels in the notes, took its energies from VASP, and weren't repeated with our DFT code's, which are used here."}, "notes": ["Where V has a partly filled d or f shell, its levels are less sure, since its structures and spins come from semilocal functionals, and a hybrid too can misplace such a shell.", "Only the nearest neighbours are listed, so longer bonds may be left out.", "The remaining notes are on the crystal's structure and ground state.", "The gap in r²SCAN is typically 20 to 30% too narrow, by our tests."], "caution": "Some of these results are doubtful; see the notes after them.", "structure": {"cell": {"a": 10.253, "b": 10.378, "c": 10.591, "beta": 107.64}, "sites": [["Cs", "2a", 0.0099, 0, 0.2952], ["Cs", "2a", 0.0315, 0.35, 0.1659], ["Cs", "2a", 0.2728, 0.0624, 0.0662], ["Cs", "2a", 0.2811, 0.4776, 0.5184], ["Cs", "2a", 0.332, 0.5965, 0.9572], ["Cs", "2a", 0.4768, 0.8974, 0.7207], ["Y", "2a", 0.1587, 0.1453, 0.6628], ["Y", "2a", 0.3428, 0.79, 0.3361], ["P", "2a", 0.0978, 0.6704, 0.1491], ["P", "2a", 0.1334, 0.7984, 0.5762], ["P", "2a", 0.3627, 0.1351, 0.4261], ["P", "2a", 0.3991, 0.2735, 0.8464], ["O", "2a", 0.0119, 0.2486, 0.4992], ["O", "2a", 0.0228, 0.1529, 0.7928], ["O", "2a", 0.0565, 0.616, 0.0089], ["O", "2a", 0.1149, 0.9369, 0.6248], ["O", "2a", 0.1422, 0.8146, 0.1547], ["O", "2a", 0.201, 0.7119, 0.6939], ["O", "2a", 0.2185, 0.8039, 0.4783], ["O", "2a", 0.2282, 0.6024, 0.2411], ["O", "2a", 0.2672, 0.3391, 0.7559], ["O", "2a", 0.2795, 0.1238, 0.5238], ["O", "2a", 0.2908, 0.2207, 0.3088], ["O", "2a", 0.3634, 0.1266, 0.8314], ["O", "2a", 0.3854, 0.9982, 0.3764], ["O", "2a", 0.434, 0.3152, 0.9904], ["O", "2a", 0.4785, 0.8002, 0.2072], ["O", "2a", 0.4942, 0.6908, 0.4988]], "relaxed_in": "r²SCAN", "starting_structure": "a measured one from the Crystallography Open Database"}, "values": {"host_band_gap_eV": 8.81, "stable_charges": [2, 1, 0, -1, -2], "transition_levels": [{"charges": "+2/+1", "above_valence_band_eV": 1.04, "below_conduction_band_eV": 7.77}, {"charges": "+1/0", "above_valence_band_eV": 2.85, "below_conduction_band_eV": 5.96}, {"charges": "0/-1", "above_valence_band_eV": 5.75, "below_conduction_band_eV": 3.06}, {"charges": "-1/-2", "above_valence_band_eV": 8.51, "below_conduction_band_eV": 0.3}]}, "ground_state": {"method": "r²SCAN", "program": "our DFT code", "energy_above_hull_meV_per_atom": 0, "magnetic_order": "none"}, "notes_on_the_results": {"notes": ["Charges from +2 to −2 were calculated, in a supercell of 56 atoms whose images lie 10.3 Å apart. There, at one mean-value k-point, away from Γ, VASP relaxed 28 defect structures with PBEsol, and then, with r²SCAN, the best at each charge that the defect held. A relaxation stops, often at its first step in the second functional, once it is predicted to gain under 4 meV more in the first or 8 meV in the second, and that gain is counted. One that runs out of steps may have up to 50 meV left. The size correction (after Kumagai and Oba) uses a static permittivity of 7.4 to 8.8 by axis. Of two sites it is on the one that is lowest at a charge of +2, by 0.11 eV in PBEsol. Its other charges were started only there, and on another site its levels may differ.", "VASP then ran DD-RSH-CAM on five of the defect's structures and on the perfect cell, with the atoms held. Those are the states that were stable in r²SCAN or might become so, with any other spin that lay lowest in PBEsol but that neither of the two could hold, and the hybrid hasn't tested any other charge. The valence-band top is the perfect cell's highest level, moved by r²SCAN's step from its k-point to the true top, and the gap of 8.8 eV is DD-RSH-CAM's by our DFT code. DD-RSH-CAM's share of exact exchange falls from 100% at short range to 38% at long range, which is the inverse of the crystal's electronic permittivity, and is half way between at 0.4 Å. Our DFT code then ran each of VASP's DD-RSH-CAM supercells again, with its own PAW files, starting from VASP's spins, and sought no other spin. The hybrid's energies and forces, the potentials for its size corrections and the perfect cell's levels are all our DFT code's. VASP's runs give only the shapes and heights of the defect's orbitals, which decide whether a state counts, and the atoms' shares of the spin.", "As the Fermi level rises through the gap, the defect's charge goes from +2 to +1, then 0, then −1, then −2. (+2/+1) lies 1.04 eV above the valence-band top and 7.77 eV below the conduction-band bottom. (+1/0) lies 2.85 eV above the valence-band top and 5.96 eV below the conduction-band bottom. (0/−1) lies 5.75 eV above the valence-band top and 3.06 eV below the conduction-band bottom. (−1/−2) lies 8.51 eV above the valence-band top and 0.30 eV below the conduction-band bottom.", "At a charge of +2, it has 6 O at 1.83 to 2.00 Å, where Y had 6 O at 2.20 to 2.37 Å. At a charge of +1, with one unpaired electron and 92% of the atoms' spin on one V, it has 6 O at 1.85 to 2.11 Å, where Y had 6 O at 2.20 to 2.37 Å. At a charge of 0, with two unpaired electrons and 98% of the atoms' spin on one V, it has 6 O at 2.00 to 2.16 Å, where Y had 6 O at 2.20 to 2.37 Å. At a charge of −1, with three unpaired electrons and 99% of the atoms' spin on one V, it has 6 O at 2.14 to 2.27 Å, where Y had 6 O at 2.20 to 2.37 Å. At a charge of −2, with four unpaired electrons and 91% of the atoms' spin on one V, it has 6 O at 2.08 to 2.27 Å, where Y had 6 O at 2.20 to 2.37 Å.", "At a charge of +2, DD-RSH-CAM leaves a force of 2.1 eV/Å, net of any in the perfect cell, on an atom, so that state might gain up to some tenths of an eV by relaxing.", "In the study in r²SCAN, the last electron at a charge of −2 is bound hardly more deeply, if at all, than one that traps itself in the perfect crystal, which gains 0.27 eV with its self-interaction avoided. So it may belong or pass to the host, and that charge may not be stable. In our tests on nine oxides of Zn, Cd or main-group metals, DD-RSH-CAM's gap was always wider than the measured one, by 0.7 eV on average. So this gap may be too wide, and levels may lie nearer one edge or both than is given."]}, "run_times": {"this_property": ["Our DFT code, r²SCAN DFPT permittivity and Born charges with their ground state (56 atoms, 12 k-points, further k-points of its own for the field's response): 2.5 min on 16 vCPUs (Intel Xeon).", "Our DFT code, RPA@r²SCAN dielectric matrix at one q-point with its ground state (56 atoms, 1 k-point, 4,480 empty bands, 100 eV screening cutoff): 7.6 min on 16 vCPUs (Intel Xeon).", "Our DFT code, DD-RSH-CAM single point (56 atoms, 6 k-points): 8.2 min on 32 vCPUs (Intel Xeon).", "Our DFT code, DD-RSH-CAM's screened stand-in single point with band energies (56 atoms, 6 k-points, bands at 1 k-point): 7.0 min on 32 vCPUs (Intel Xeon).", "Our DFT code, r²SCAN single point (56 atoms, 12 k-points): 16 s on 16 vCPUs (AMD EPYC).", "Our DFT code, HSE06 single point with band energies (56 atoms, 6 k-points, bands at 1 k-point): 6.7 min on 32 vCPUs (Intel Xeon).", "Our DFT code, r²SCAN single point with band energies (56 atoms, 3×3×3 k-mesh, bands at 4 k-points): 20 s on 16 vCPUs (AMD EPYC).", "Our DFT code, r²SCAN DFPT Γ-point phonons, permittivity and Born charges with their ground state (56 atoms, 12 k-points, further k-points of its own for the field's response): 5.5 min on 16 vCPUs (AMD EPYC).", "pydefect, finite-size charge corrections, 34 runs: 2 to 3 s each on 4 vCPUs, summing to 81 s.", "Our DFT code, DD-RSH-CAM single point of a supercell, 6 runs (56 atoms, 1 k-point): from 9.6 min to 30 min (spin-polarised) on 4 vCPUs (Intel Xeon), summing to 1.9 h.", "Its runs, timed or not, include those on the perfect crystal, and the semilocal search for the defect's structures."]}}